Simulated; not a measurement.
{"formula": "HfO2", "space_group": "P2_1/c", "property": "the gap in a hybrid made for molecules, with unscreened exchange at long range", "method": {"name": "a long-range corrected hybrid, starting from the crystal as relaxed in r²SCAN", "program": "dft", "settings": {"hybrid": "CAM-B3LYP"}, "run_in": "CAM-B3LYP", "as_run": ["The DFT code calculated the crystal as relaxed in r²SCAN, with no atom moved, in CAM-B3LYP, which has 19% exact exchange at short range and 65% at long range, with parameters fitted to molecules."], "in_general": "CAM-B3LYP (Yanai et al., 2004) and LC-ωPBE (Vydrov and Scuseria, 2006) lack a crystal's screening. Spin–orbit coupling and zero-point motion are left out. Allowing for those, in our tests CAM-B3LYP's gaps were 1 to 3 eV too wide in semiconductors and main-group oxides, and LC-ωPBE's 4 to 5, reaching 5 and 7 with partly filled d shells. CAM-B3LYP was within about 1 eV in alkali halides and alkaline-earth fluorides. The DFT code gives the levels and the moments. Our own scripts find the band edges, taking levels between the k-mesh's points from a like hybrid of shorter range."}, "notes": ["The DFT code calculated the crystal as relaxed in r²SCAN, with no atom moved, in CAM-B3LYP, which has 19% exact exchange at short range and 65% at long range, with parameters fitted to molecules."], "structure": {"cell": {"a": 5.114, "b": 5.181, "c": 5.296, "beta": 99.49}, "sites": [["Hf", "4e", 0.2238, 0.0419, 0.2919], ["O", "4e", 0.0521, 0.7424, 0.5214], ["O", "4e", 0.4302, 0.1665, 0.6558]], "relaxed_in": "r²SCAN", "starting_structure": "a measured one from the Crystallography Open Database"}, "values": {"band_gap_by_CAM-B3LYP_in_eV": 8.91}, "notes_on_the_results": {"notes": ["Band gap (CAM-B3LYP): 8.91 eV, indirect, from Γ to the zone-boundary point k = (0.5, 0, 0). The least direct gap is 8.99 eV, at a point near k = (0.45, 0, 0.13). r²SCAN's own gap is 4.59 eV, and its least direct gap is 4.66 eV. Here k is in the reciprocal axes of the conventional cell."]}, "run_times": {"this_calculation": ["CAM-B3LYP single point (12 atoms, 40 k-points): 19 s on 16 vCPUs (AMD EPYC).", "The DFT code, double-range-separated hybrid single point with band energies (12 atoms, 40 k-points, bands at 5 k-points): 32 s on 16 vCPUs (AMD EPYC).", "Together these used 14 vCPU-minutes."]}}